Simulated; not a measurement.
{"formula": "MnAu8In2", "space_group": "Immm", "property": "orbital make-up of the electronic states", "method": {"name": "r²SCAN, with Löwdin's projections of the states", "program": "our DFT code", "known_error": "In our tests on 61 crystals, our DFT code and VASP agreed within 0.05 eV on a centre and 1 point on a share nine times in ten, but another choice of orbitals often changes a share by 10 to 60% of itself, and typically moves a centre by 0.1 eV, or by 0.3 for an early metal's d and 0.7 for a metal's p."}, "notes": ["Our DFT code projects the states on free atoms' orbitals, made orthogonal by Löwdin's method, and our own script averages over energy, so counts and shares are approximate.", "A shell's centre is the mean energy of the middle 80% of its filled states, over all its element's atoms, and its marks are the means around their 10% and 90% points. Its count includes its share of the bonds, so a formally empty shell has one too.", "Energies are from the Fermi level, and states are counted down to −12 eV, or −17 for In 5s and In 5p. A shell may have gaps between its marks, so its centre is a mean and needn't be a level. Weight in a distant band can pull a mark far out, and the centre too.", "Densities of states are of both spins, and are converged to about 5%, except beside narrow peaks and in dips. Those at the Fermi level are averaged over about 0.1 eV, so beside a steep edge they take in its tail.", "These states are calculated without spin–orbit coupling, which would split Au 5d and In 5p.", "The remaining notes are on the crystal's structure and ground state.", "r²SCAN can give a metal moments that are too large, or that the real one lacks, and can choose the wrong order."], "caution": "Some of these results are doubtful; see the notes after them.", "structure": {"cell": {"a": 4.022, "b": 8.47, "c": 12.135}, "sites": [["Mn", "2a", 0, 0, 0], ["Au", "4h", 0, 0.2647, 0.5], ["Au", "4j", 0.5, 0, 0.1729], ["Au", "8l", 0, 0.2521, 0.1626], ["In", "4i", 0, 0, 0.3576]], "relaxed_in": "r²SCAN", "starting_structure": "a calculated one from the Alexandria database"}, "values": {"filled_shells": {"Mn 3d": {"electrons_per_atom": 5.4, "centre_eV": -3.62, "lower_mark_eV": -5.7, "upper_mark_eV": -2.1}, "Au 5d": {"electrons_per_atom": 9.7, "centre_eV": -4.73, "lower_mark_eV": -6.5, "upper_mark_eV": -2.9}, "In 5s": {"electrons_per_atom": 1.4, "centre_eV": -5.8, "lower_mark_eV": -8.8, "upper_mark_eV": -1.0}, "In 5p": {"electrons_per_atom": 2.3, "centre_eV": -3.93, "lower_mark_eV": -7.5, "upper_mark_eV": -0.5}}, "states_at_the_fermi_level_per_eV_per_atom": 0.34, "mean_states_per_eV_per_atom_in_ranges_from_the_fermi_level": {"−1.5 to 0 eV": 0.31, "−0.3 to 0 eV": 0.34, "0 to 0.3 eV": 0.32, "0 to 1.5 eV": 0.36}, "shares_at_the_fermi_level_percent": {"In 5p": 23, "Au 5d": 21, "In 5s": 7, "Mn 3d": 7, "the rest": 41}, "states_at_the_fermi_level_per_eV_per_atom_of_its_element": {"Mn 3d": 0.27, "Au 5d": 0.098, "In 5s": 0.14, "In 5p": 0.42}}, "ground_state": {"method": "r²SCAN", "program": "our DFT code", "energy_above_hull_meV_per_atom": 16, "magnetic_order": "ferromagnetic", "kind_of_order_is_decided_in_this_method": false}, "notes_on_the_results": {"notes": ["Within 1.5 eV of the Fermi level the density of states, per eV and atom and averaged over about 0.1 eV, is highest (0.55) at the upper end of that range. Within 1.5 eV of the Fermi level it is lowest (0.27) at +0.65 eV.", "The rest of the states lies in shells that aren't named, such as most elements' outer s, or in no orbital, as between the atoms. At the Fermi level it is so large that the named shells are a poor description. Most metals' empty p shells aren't projected on, so their neighbours' counts and shares take in part of that weight.", "The remaining notes are on the crystal's structure and ground state.", "The crystal's relaxation moved far from the starting structure.", "The magnetic order is undecided, since the lowest states are too close to rank with confidence."]}, "run_times": {"this_property": ["Our DFT code, r²SCAN single point with density of states, 2 runs (11 atoms, 17×17×17 k-mesh for the density of states, spin-polarised): 4.1 min (9×9×9 k-mesh) and 12 min (14×14×14 k-mesh) on 16 vCPUs (Intel Xeon)."]}}